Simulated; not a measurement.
{"material": "amorphous Al₅₈Sc₂₂Si₂₀ oxide", "family": "amorphous high-κ oxides", "design": {"base": "Al", "second": "Si", "second_percent": 20, "third": "Sc", "third_percent": 22, "fourth": null, "fourth_percent": 0, "nitrogen": 0}, "nominal_atomic_percent": {"Al": 22.31, "O": 61.54, "Sc": 8.46, "Si": 7.69}, "method": "One cell of this glass, which learned potentials quenched from the melt and DFT then relaxed. One cell's values scatter about the glass's. Springs kept the hot anions from pairing. So fast a quench leaves more disorder than a real glass has, and the composition may really crystallise or unmix. VASP then calculated the cells in r²SCAN+rVV10 at one k-point, without spin. A learned potential proposes how the ions follow a strain or a field, and directions in which it slides are pinned. That can leave one cell's modulus a fifth too high. The moduli are Voigt's averages, an upper bound. Neighbours are counted within 1.32 times the cation's usual distance to its three nearest anions, and their means are over the cations. The mean bond length averages each kind of bond's median. The formation energy is from the elements' crystals and molecules, with no correction. The electrons' responses are plain r²SCAN's. The spectrum is of independent electrons on a finer mesh, with the empty bands raised by HSE06's shift. Tauc's line is fitted where α is 30,000 to 200,000 per cm, and no gap is given where it ends well below the cells' lowest transitions. The index is at 633 nm, from ε∞ in a finite field, with that spectrum's dispersion.", "check_against_measurements": {"summary": "Against measurements on dense films and bulk glasses of oxides and oxynitrides, this method's mean error, and its root-mean-square error in a change, were: density 1% low and 5% (45 cases); Young's modulus 18% low and 21% (29 cases); index 1% high and 3% (34 cases); dielectric constant κ 3% low and 37% (76 cases); Tauc gap 13% low and 23% (31 cases, and 1 with no value). Over amorphous materials of all sorts, they were 1% high and 2% for 50 bond lengths, and 1% high and 13% for 53 coordination numbers. No formation energy or thermal conductivity was compared.", "properties": {"density": {"bar": "met", "least_change_taken_as_resolved": "12%"}, "Young's modulus": {"bar": "missed, with an error in a change of 21% (23% among films), against a bar of 11% and 64% for predicting no change", "least_change_taken_as_resolved": "26%"}, "refractive index": {"bar": "missed, with an error in a change of 4.1% among films, against a bar of 3.5% and 19% for predicting no change", "least_change_taken_as_resolved": "7%"}, "dielectric constant κ": {"bar": "missed, with an error in a change of 37% (45% among films), against a bar of 15% and 90% for predicting no change", "least_change_taken_as_resolved": "57%"}, "Tauc gap": {"bar": "missed, with an error in a change of 23%, against a bar of 9% and 39% for predicting no change", "least_change_taken_as_resolved": "26%"}, "mean bond length": {"bar": "missed, with an error in a change of 2.7% among films, against a bar of 2% and 22% for predicting no change", "least_change_taken_as_resolved": "4%"}, "mean coordination number": {"bar": "missed, with an error in a change of 13% (15% among films), against a bar of 10% and 69% for predicting no change", "least_change_taken_as_resolved": "17%"}}}, "atoms_in_the_cell": {"Al": 23, "O": 62, "Sc": 9, "Si": 7}, "density_g_per_cm3": 3.106, "youngs_modulus_gpa": 123.443, "mean_coordination": 4.718, "mean_bond_length_angstrom": 1.869, "formation_energy_ev_per_atom": -3.277, "static_dielectric_constant": 8.823, "refractive_index": 1.73, "tauc_gap_ev": 5.93, "bulk_modulus_gpa": 83.078, "shear_modulus_gpa": 49.285, "electronic_dielectric_constant": 2.937, "hse06_gap_between_levels_at_gamma_ev": 5.616, "failures": [], "structure_from_the_learned_potential": {"cubic_cell_side_angstrom": 10.596, "positions_angstrom": {"Al": [[4.201, 1.131, 7.571], [6.318, 7.401, 7.81], [0.088, 7.915, 1.906], [3.951, 7.759, 9.595], [4.926, 2.234, 10.058], [3.316, 2.627, 4.901], [9.144, 0.026, 6.048], [2.038, 0.932, 10.178], [10.493, 1.678, 4.458], [7.311, 1.605, 7.325], [7.627, 0.895, 3.361], [7.409, 1.884, 0.697], [2.706, 8.979, 1.489], [4.39, 4.727, 7.869], [7.62, 7.068, 1.627], [1.86, 6.73, 6.956], [10.445, 2.719, 10.41], [0.845, 7.706, 9.422], [9.593, 6.25, 4.085], [9.419, 7.47, 6.771], [6.043, 9.74, 5.916], [3.617, 0.936, 2.196], [3.296, 7.868, 3.994]], "O": [[1.013, 0.468, 8.737], [6.044, 0.862, 0.168], [0.26, 7.375, 3.583], [2.475, 0.129, 1.107], [4.14, 2.386, 1.31], [2.474, 7.791, 8.712], [6.646, 10.127, 4.126], [0.869, 5.604, 5.955], [10.405, 9.581, 2.512], [4.763, 4.153, 6.291], [8.829, 1.061, 4.591], [6.333, 3.331, 0.195], [10.327, 4.709, 3.773], [0.445, 0.367, 5.536], [6.461, 4.737, 4.331], [0.343, 7.477, 7.609], [5.038, 2.635, 4.347], [7.767, 9.88, 9.442], [3.6, 1.094, 9.282], [4.613, 10.47, 6.448], [9.914, 8.691, 9.699], [4.375, 6.293, 0.001], [7.399, 10.56, 6.605], [0.337, 2.969, 5.553], [6.673, 5.589, 1.553], [3.232, 7.216, 2.297], [0.095, 1.667, 2.752], [5.085, 8.044, 3.981], [2.743, 1.727, 3.473], [4.737, 10.255, 2.446], [6.267, 7.976, 6.178], [9.483, 6.756, 1.189], [2.307, 4.039, 4.291], [5.786, 1.819, 8.221], [8.763, 2.026, 10.116], [0.526, 3.199, 8.749], [2.431, 7.745, 5.521], [4.042, 8.884, 0.318], [2.215, 5.128, 0.882], [6.642, 8.628, 1.892], [1.685, 2.623, 0.242], [7.075, 2.285, 2.482], [0.431, 5.987, 9.767], [9.233, 1.214, 7.465], [5.382, 8.439, 8.822], [2.389, 9.232, 3.322], [8.706, 6.325, 5.654], [1.319, 8.152, 0.667], [7.37, 7.589, 10.475], [2.932, 2.041, 6.577], [8.425, 5.304, 9.797], [4.105, 4.805, 2.384], [9.564, 8.929, 5.794], [4.082, 3.733, 9.295], [8.122, 7.619, 8.031], [8.454, 0.454, 1.797], [0.058, 0.732, 0.387], [7.146, 2.837, 6.097], [10.13, 4.119, 0.802], [5.791, 5.793, 8.213], [8.133, 6.99, 3.325], [2.784, 5.432, 7.822]], "Sc": [[2.438, 3.411, 2.07], [5.85, 3.855, 2.354], [9.582, 0.288, 9.284], [6.857, 6.623, 4.759], [2.015, 4.407, 9.521], [5.949, 9.522, 0.006], [0.91, 1.858, 7.284], [0.838, 9.075, 4.642], [6.504, 5.218, 10.162]], "Si": [[8.351, 8.376, 9.47], [10.104, 0.442, 1.88], [0.84, 4.413, 4.916], [3.544, 5.922, 1.363], [9.755, 5.487, 0.068], [5.747, 9.227, 3.076], [5.937, 3.564, 5.354]]}}, "structure_relaxed_by_dft": {"cubic_cell_side_angstrom": 10.578, "positions_angstrom": {"Al": [[4.192, 1.135, 7.572], [6.305, 7.401, 7.785], [0.085, 7.906, 1.913], [3.958, 7.743, 9.579], [4.904, 2.232, 10.059], [3.305, 2.606, 4.897], [9.123, 0.012, 6.033], [2.028, 0.922, 10.165], [10.48, 1.675, 4.446], [7.304, 1.604, 7.322], [7.607, 0.887, 3.358], [7.392, 1.879, 0.703], [2.702, 8.952, 1.488], [4.382, 4.72, 7.861], [7.607, 7.078, 1.622], [1.863, 6.725, 6.959], [10.413, 2.716, 10.401], [0.849, 7.704, 9.406], [9.57, 6.241, 4.08], [9.403, 7.443, 6.759], [6.024, 9.735, 5.907], [3.6, 0.927, 2.195], [3.293, 7.821, 3.978]], "O": [[1.018, 0.445, 8.72], [6.022, 0.868, 0.178], [0.257, 7.369, 3.589], [2.465, 0.115, 1.108], [4.107, 2.37, 1.295], [2.479, 7.77, 8.694], [6.631, 10.098, 4.131], [0.86, 5.613, 5.942], [10.388, 9.569, 2.502], [4.798, 4.2, 6.279], [8.823, 1.04, 4.574], [6.318, 3.333, 0.207], [10.312, 4.704, 3.756], [0.447, 0.367, 5.534], [6.475, 4.709, 4.301], [0.343, 7.474, 7.6], [5.029, 2.605, 4.374], [7.755, 9.877, 9.428], [3.588, 1.096, 9.274], [4.59, 10.469, 6.43], [9.899, 8.681, 9.675], [4.377, 6.277, 10.574], [7.383, 10.544, 6.599], [0.338, 2.965, 5.543], [6.663, 5.599, 1.542], [3.211, 7.187, 2.288], [0.094, 1.679, 2.737], [5.084, 7.99, 3.936], [2.73, 1.715, 3.474], [4.727, 10.244, 2.46], [6.244, 7.975, 6.155], [9.458, 6.761, 1.179], [2.312, 4.032, 4.295], [5.777, 1.819, 8.211], [8.737, 2.026, 10.1], [0.51, 3.187, 8.736], [2.449, 7.718, 5.518], [4.048, 8.85, 0.335], [2.217, 5.101, 0.869], [6.654, 8.641, 1.877], [1.673, 2.612, 0.242], [7.06, 2.279, 2.485], [0.437, 5.985, 9.751], [9.227, 1.205, 7.45], [5.375, 8.439, 8.798], [2.389, 9.198, 3.322], [8.676, 6.305, 5.646], [1.311, 8.133, 0.664], [7.351, 7.573, 10.445], [2.929, 2.058, 6.585], [8.414, 5.298, 9.757], [4.104, 4.777, 2.378], [9.545, 8.9, 5.779], [4.074, 3.728, 9.283], [8.101, 7.628, 8.0], [8.431, 0.456, 1.785], [0.06, 0.743, 0.377], [7.16, 2.831, 6.092], [10.111, 4.121, 0.809], [5.77, 5.803, 8.208], [8.113, 6.988, 3.323], [2.772, 5.411, 7.801]], "Sc": [[2.421, 3.393, 2.062], [5.872, 3.877, 2.349], [9.573, 0.286, 9.266], [6.83, 6.605, 4.748], [2.0, 4.393, 9.498], [5.941, 9.517, 10.568], [0.898, 1.847, 7.274], [0.867, 9.054, 4.674], [6.494, 5.22, 10.136]], "Si": [[8.334, 8.366, 9.446], [10.083, 0.447, 1.871], [0.838, 4.413, 4.908], [3.545, 5.896, 1.355], [9.736, 5.487, 0.062], [5.739, 9.205, 3.065], [5.944, 3.554, 5.348]]}}, "run_times": ["melt and quench on the learned potential PET-MAD-S 1.6, 6 runs (99 to 104 atoms): 4,515 to 9,089 s each on 4 vCPUs (AMD EPYC).", "r²SCAN+rVV10 relaxation in VASP, 6 runs (99 to 104 atoms): 271 to 1,099 s each on 16 vCPUs (AMD EPYC, Intel Xeon).", "r²SCAN response to a field in VASP, 4 runs (99 to 104 atoms): 768 to 1,980 s each on 16 vCPUs (AMD EPYC, Intel Xeon).", "r²SCAN+rVV10 force constants in VASP, 4 runs (99 to 104 atoms): 465 to 578 s each on 16 vCPUs (AMD EPYC, Intel Xeon).", "r²SCAN+rVV10 elastic constants in VASP, 6 runs (99 to 104 atoms): 606 to 1,237 s each on 16 vCPUs (AMD EPYC, Intel Xeon).", "HSE06 levels in VASP, 4 runs (99 to 104 atoms): 117 to 178 s each on 16 vCPUs (AMD EPYC, Intel Xeon).", "r²SCAN optical spectrum in VASP, 4 runs (99 to 104 atoms): 389 to 767 s each on 16 vCPUs (AMD EPYC, Intel Xeon)."]}